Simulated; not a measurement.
{"formula": "CsCuZrTeSe2", "space_group": "Cmcm", "property": "electric field gradients and quadrupole couplings", "method": {"name": "r²SCAN+rVV10", "program": "dft", "known_error": "In our tests on 74 crystals, 83 quadrupole couplings of various elements lay typically 10% from the measured ones, and within 25% four times in five, though small ones can be far off."}, "notes": ["The gradients are for atoms at rest. Vzz is the tensor's principal value of largest size. A coupling is the size of eQVzz/h, for the isotope's tabulated quadrupole moment Q (Stone, IAEA, INDC(NDS)-0833, 2021).", "Spin–orbit coupling is left out, which can move the gradients at and beside Te. In our tests it moved some heavy elements' by next to nothing, and Bi's in Bi₂Se₃ by over half.", "The remaining notes are on the crystal's structure and ground state.", "r²SCAN+rVV10 puts Cu's and Ag's filled d levels too high, so such a compound's gap is typically 0.6 to 1.1 eV too narrow, and can close."], "structure": {"cell": {"a": 3.964, "b": 16.578, "c": 10.603}, "sites": [["Cs", "4c", 0, 0.2368, 0.25], ["Cu", "4c", 0, 0.528, 0.25], ["Zr", "4a", 0, 0, 0], ["Te", "4c", 0, 0.9274, 0.25], ["Se", "8f", 0, 0.3937, 0.5587]], "relaxed_in": "r²SCAN+rVV10", "starting_structure": "a calculated one from the Open Quantum Materials Database"}, "values": {"sites": {"Cs": {"Vzz_1e21_V_per_m2": -7.47, "asymmetry": 0.63, "isotope": "133Cs", "quadrupole_coupling_size_MHz": 0.62, "highest_NQR_line_MHz": 0.127}, "Cu": {"Vzz_1e21_V_per_m2": -0.64, "asymmetry": 0.05, "Vzz_axis": "along b", "isotope": "63Cu", "quadrupole_coupling_size_MHz": 3.43, "highest_NQR_line_MHz": 1.71}, "Zr": {"Vzz_1e21_V_per_m2": 3.08, "asymmetry": 0.12, "isotope": "91Zr", "quadrupole_coupling_size_MHz": 13.1, "highest_NQR_line_MHz": 3.92}, "Te": {"Vzz_1e21_V_per_m2": 2.61, "asymmetry": 0.01}, "Se": {"Vzz_1e21_V_per_m2": 7.14, "asymmetry": 0.58}}}, "ground_state": {"method": "r²SCAN+rVV10", "program": "dft", "energy_above_hull_meV_per_atom": 22, "magnetic_order": "none"}, "notes_on_the_results": {"notes": ["By Löwdin's projections, Cu's d orbitals hold 9.76 electrons, and dxy + dx²−y² − (dxz + dyz)/2 − dz² is 0.00, with z along the axis of Vzz. These counts move charge from anions to cations, so they compare only between sites with like neighbours, and to about 0.03 electron. A positive imbalance makes Vzz more positive, but uneven p orbitals, which aren't counted, often outweigh it.", "The remaining notes are on the crystal's structure and ground state.", "Spin–orbit coupling takes the ground state's density of states at the Fermi level from 0.00 to 0.03 per eV per atom."]}, "run_times": {"this_property": ["r²SCAN+rVV10 single point with electric field gradients, 2 runs (12 atoms): 19 s (270 k-points) and 31 s (640 k-points) on 16 vCPUs (Intel Xeon).", "r²SCAN+rVV10 single point (12 atoms, 270 k-points): 18 s on 16 vCPUs (AMD EPYC).", "Together these used 18 vCPU-minutes."]}}